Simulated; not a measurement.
{"formula": "VF3", "space_group": "C2/c", "property": "band gap and magnetic moments under pressure", "method": {"name": "r²SCAN+U (U = 1 eV on V), from cells of slightly less and more volume with the shape and atoms relaxed, at 0 K", "program": "dft", "known_error": "In our tests of r²SCAN on nine mostly stiff crystals without moments, the gap's dE/d ln V was on average 1.0 eV from the measured one and its dE/dP 7 meV per GPa, though a soft crystal's error per GPa can be many times that, and those tests say nothing of a magnet's slopes."}, "notes": ["The remaining notes are on the crystal's structure and ground state.", "The crystal's structure is within 0.1 Å of space group R-3c.", "In our tests on five chlorides and bromides, the gap in r²SCAN with a U was up to 1.5 eV too narrow. We have tested no fluoride, whose gap may be several eV too narrow.", "r²SCAN+U can choose the wrong magnetic order, or give one to a crystal that really has none."], "caution": "Some of these results are doubtful; see the notes after them.", "values": {"gap_slope_with_pressure_meV_per_GPa": null, "gap_slope_with_log_volume_eV": null, "least_direct_gap_slope_with_log_volume_eV": 1.96, "log_moment_slope_with_log_volume": 0.02, "hydrostatic_bulk_modulus_GPa": 23.9}, "structure": {"cell": {"a": 8.758, "b": 5.115, "c": 5.327, "beta": 122.7}, "sites": [["V", "4c", 0.25, 0.25, 0], ["F", "4e", 0, 0.636, 0.25], ["F", "8f", 0.1936, 0.0658, 0.2527]], "relaxed_in": "r²SCAN+U (U = 1 eV on V)", "starting_structure": "a calculated one from the Materials Project"}, "ground_state": {"method": "r²SCAN+U", "program": "dft", "energy_above_hull_meV_per_atom": 0, "band_gap_eV": 1.27, "magnetic_order": "ferromagnetic"}, "notes_on_the_results": {"notes": ["With 2% less and more volume (steps of 0.02 in ln V), and the shape and atoms relaxed, in the same magnetic order, the pressure changes by +0.50 and −0.46 GPa, which is a bulk modulus of 23.9 GPa. Each 1% of volume changes a by 0.52%, b by 0.52% and c by 0.11%, and the angles too.", "The r²SCAN+U gap changes by −40 meV when squeezed and by +24 meV when stretched. Those make no single slope, as the bottom of the conduction bands moves to another k-point when squeezed. The squeezed side alone gives a dE/d ln V of 1.98 eV and the stretched side 1.18, and neither counts as a result.", "The least direct gap changes by −43 meV when squeezed and by +35 meV when stretched, so its dE/d ln V is 1.96 eV and its dE/dP is −82.0 meV per GPa.", "The integral of the spin density's size, which is 0.51 μB per atom, changes by −0.04% when squeezed and by +0.03% when stretched, so d ln m/d ln V is 0.02. The net moment doesn't change.", "Its elastic constants didn't settle whether the structure is mechanically stable, and these results are for it with its symmetry kept."]}, "run_times": {"this_property": ["r²SCAN+U relaxation in a fixed cell, 7 runs (8 atoms, 384 k-points, spin-polarised): from 6 s (1 step) to 43 s (6 steps) on 16 vCPUs, summing to 2.5 min.", "r²SCAN+U single point with band energies, 3 runs (8 atoms, 384 k-points, spin-polarised): from 4 s (bands at 86 k-points) to 23 s (bands at 87 k-points) on 16 vCPUs, summing to 33 s.", "Together these used 48 vCPU-minutes."]}}